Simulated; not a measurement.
{"formula": "RbCrF3", "space_group": "I4/mcm", "property": "relaxed structure and formation energy", "method": {"name": "r²SCAN+U (U = 1 eV on Cr)", "program": "dft", "known_error": "On oxides and halides with a U in our tests, it missed measured formation enthalpies by 0.03 eV per atom and volumes by 1% on average. Its competing phases and elements may have used any of our builds. Put on one zero, their energies agreed within 0.13 meV per atom in nine of ten, but about one magnetic run in fifty ended in another state."}, "notes": ["A learned potential took the relaxation's first steps, and DFT finished it. No distortion of lower symmetry was looked for, except any that an order of spins or orbitals brings, so the crystal may be unstable against one.", "The hull is built from a list of measured and predicted phases of these elements, in the same method. Most of those were relaxed by a learned potential and then loosely by DFT, which in a few left the potential's cell as it was.", "The energies of the metals with a U, and of O₂, F₂ and Cl₂, each have a shift that is fitted to measured formation enthalpies.", "In our tests on fluorides of Cr and Co, the method favoured the metal's higher valence by about 0.2 eV per metal atom, which bears on the energy above the hull.", "A label such as F1 counts that element's sites, in the structure's order.", "The formation energy is relative to bcc Rb, Cr's fitted energy and F₂'s fitted energy.", "Its gap is called direct or indirect in the zone of the magnetic cell, which is twice as large as the crystal's primitive cell and folds its bands.", "In our tests on five chlorides and bromides, the gap in r²SCAN with a U was up to 1.5 eV too narrow. We have tested no fluoride, whose gap may be several eV too narrow.", "r²SCAN+U can choose the wrong magnetic order, or give one to a crystal that really has none."], "caution": "Some of these results are doubtful; see the notes after them.", "structure": {"cell": {"a": 6.172, "c": 8.06}, "sites": [["Rb", "4a", 0, 0, 0.25], ["Cr", "4d", 0, 0.5, 0], ["F", "4b", 0, 0.5, 0.25], ["F", "8h", 0.2258, 0.7258, 0]], "relaxed_in": "r²SCAN+U (U = 1 eV on Cr)", "before_relaxation": {"source": "a calculated one from the Alexandria database", "space_group": "I4/mcm", "cell": {"a": 6.246, "c": 8.284}, "sites": [["Rb", "4a", 0, 0, 0.25], ["Cr", "4d", 0, 0.5, 0], ["F", "4b", 0, 0.5, 0.25], ["F", "8h", 0.2285, 0.7285, 0]]}}, "values": {"formation_energy_eV_per_atom": -2.881, "energy_above_hull_meV_per_atom": 34, "band_gap_eV": 2.16, "gap_is_direct": false, "least_direct_gap_eV": 2.2, "density_g_per_cm3": 4.21, "volume_Å3_per_atom": 15.35, "magnetic_order": "antiferromagnetic", "kind_of_order_is_decided_in_this_method": true, "net_moment_μB_per_formula_unit": 0.0, "dimensions_of_bonding": 3, "is_polar": false, "nearest_neighbours_Å": {"Cr–F": 1.97, "Rb–F": 2.98}, "neighbours": {"Rb": "12 F (8 at 2.98 and 4 at 3.09 Å) [RbF₁₂ cuboctahedron]", "Cr": "6 F (2 at 1.97, 2 at 2.01 and 2 at 2.39 Å) [CrF₆ octahedron, uneven bonds]", "F1": "2 Cr at 2.01 Å (180° apart) and 4 Rb at 3.09 Å", "F2": "2 Cr at 1.97 and 2.39 Å (180° apart) and 4 Rb at 2.98 Å"}, "shortest_distances_of_other_pairs_Å": {"Rb–Cr": 3.69}, "lowest_mixture_of_other_formulas": [{"formula": "Rb2CrF5", "space_group": "Pnma", "share_of_atoms": 0.686, "formation_energy_eV_per_atom": -3.13, "structure_is_from": "the Materials Project"}, {"formula": "RbCr2F6", "space_group": "Pnma", "share_of_atoms": 0.257, "formation_energy_eV_per_atom": -2.988, "structure_is_by_analogy": true}, {"formula": "Cr", "share_of_atoms": 0.057}], "energy_above_that_mixture_meV_per_atom": 34}, "notes_on_the_results": {"notes": ["Through its 6 F, Cr shares corners with 6 Cr (Cr–F–Cr 180°). That count leaves out Rb.", "Another structure of this formula, one built by analogy with a form of RbMnF₃, in space group P4/mmm, lies 38 meV per atom above the crystal.", "The relaxed crystal is itself among the listed phases, one built by analogy with a form of KCrF₃.", "The lowest calculated mixture of competing phases rests on the fitted energy of Cr, with which that metal's compounds are usually off by 0.1 eV for each of its atoms, and seldom by over 0.3. Alloys and other metal-rich compounds of Cr are left out in r²SCAN+U, and one of them might lower the mixture.", "Occupations of the d shells' natural orbitals, out of 1 for each spin, with U = 1 eV on Cr: Cr, majority 0.99 × 2, 0.98, 0.94, 0.19 and minority 0.13, 0.06 × 2, 0.04 × 2.", "The electrons with a U may settle in several states, and this is the lowest that a search found in this cell."]}, "run_times": {"relaxation_and_ground_state": ["The learned potential PET-OMat, first guess at the structure, which DFT may not use (10 atoms): 5 s on 4 vCPUs (AMD EPYC).", "r²SCAN+U single point, 14 runs (spin-polarised): from 6 s (10 atoms, 75 k-points, light settings) to 26 s (10 atoms, 7×7×7 k-mesh) on 4 vCPUs (Intel Xeon), summing to 3.3 min.", "r²SCAN+U single point (20 atoms, 144 k-points, spin-polarised): 10 s on 16 vCPUs (Intel Xeon).", "r²SCAN+U search for the lowest filling of the orbitals, 2 runs (spin-polarised, light settings): 7 s (10 atoms, 16 k-points) and 17 s (20 atoms, 8 k-points) on 4 vCPUs (Intel Xeon).", "r²SCAN+U relaxation (10 atoms, 75 k-points, spin-polarised, 6 steps): 20 s on 4 vCPUs (Intel Xeon).", "r²SCAN+U relaxation (20 atoms, 144 k-points, spin-polarised, 5 steps): 20 s on 16 vCPUs (Intel Xeon).", "r²SCAN+U single point with band energies, 2 runs (20 atoms, 144 k-points, spin-polarised): 10 s (bands at 65 k-points) and 13 s (bands at 35 k-points) on 16 vCPUs.", "Together these used 31 vCPU-minutes."]}}